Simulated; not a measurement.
{"property": "formation energy and charge levels of a defect in a 2D semiconductor or insulator", "host": "monolayer ZrSe₂ (1T)", "formula": "ZrSe2", "defect": "Zr on a site of Se", "symbol": "Zr_Se", "series": ["Atoms on a site of Se, in monolayer ZrSe₂, with what is put in changing", "Monolayers with Zr on the site of an anion, with the host changing"], "method": "Plane-wave PAW DFT in our DFT code, on a free-standing monolayer that repeats only in its plane, with no symmetry and no vibrations. r²SCAN+rVV10 made 113 rough relaxations in a cell of 36 sites at one k-point, from different sites, remade bonds, random moves and net spins, and from the lowest neutral shapes among 120 relaxations in the learned potential PET-MAD and in another. r²SCAN+rVV10 relaxed the lowest few at each charge in the main cell of 108 sites at Γ, and HSE06, which has no dispersion here, relaxed the lowest few of those, and each charge's shape at the next. r²SCAN+rVV10 also tried HSE06's lowest. rev-vdW-DF2 relaxed only r²SCAN+rVV10's lowest, or failing that HSE06's. Each of these three functionals has its own lattice, which is held. Forces were brought under 0.025 eV/Å. The charges from −2 to +2 were tried. The screened hybrid is a single point on HSE06's structure. It is r²SCAN with a share of exact exchange that follows the sheet's calculated screening, from 7% at short range to 100% at long range. Spin–orbit coupling is only in the values that name it, which are single points with any moment along the normal. Each listed charge's lowest state in the main cell was tested by our DFT code's search for lower electronic states. A charged cell is corrected to a lone defect by our own form of the dielectric-slab correction (after Komsa and others, Phys. Rev. X 4, 031044), with r²SCAN+rVV10's static polarisabilities and the far atoms' potentials.", "lab_check_and_known_error": "This kind missed its lab check for levels, sites and ionisation energies, and passed it for the type of doping. The levels were measured by tunnelling in Mo and W dichalcogenides on substrates, while these sheets are free, and are themselves uncertain by 0.1 to 0.35 eV. With spin–orbit shifts added, HSE06's one-electron levels missed 21 measured depths by 0.30 eV on average (14% of the gap, against a mark of 10%), mostly by being shallower, and ordered 87% of clearly different pairs rightly. Its charge transition levels missed 12 by 0.29 eV (15%), the screened hybrid's by 0.27 (14%), and both ordered only 55% rightly. HSE06 had the measured type of doping in 24 of 26 cases, and the site, shape or spin in 10 of 14, some of them measured on thicker crystals, and two hosts' ionisation energies missed by 3% on average. Before doubtful measurements were set aside those were 25 of 29, 10 of 15 and, for three hosts, 6%. No formation energy was checked against a measurement. In r²SCAN+rVV10, and mostly in Mo and W dichalcogenides, a cell about twice as large moved formation energies and levels by 0.02 eV on average (under 1% of the mean energy or gap), though a shallow carrier's can move by 0.2. In that functional VASP repeated 49 formation energies to 0.02 eV on average (0.7% of their mean size), and 99 levels to under 0.01 eV (0.3% of the gap). In 59 cases from across this kind, a search with three times the starts found an HSE06 state that was over 0.1 eV lower (4% of a typical gap) at 10 of 195 charges, by up to 0.85 eV, though at none in a Mo or W dichalcogenide.", "definitions": "A defect counts as named while its guests stay near their sites and no other atom leaves its own by most of a bond. Other defects of the same atoms, such as swaps, weren't searched in full. Charge transition levels are thermodynamic, between the lowest shapes and spins found at each charge, and include the weakly screened energy of charging a sheet in vacuum. Of the band gaps, only the screened hybrid's and G₀W₀'s have that energy too, so a level just beyond another method's edge (a negative depth) can be inside a free sheet's gap. The screened hybrid's depths can be a few tenths of an eV too large, as its gap is mostly wider than G₀W₀'s and lacks spin–orbit coupling. A substrate or a dielectric would narrow the gap, and make donors and acceptors shallower. A carrier spreads over the cell if its mean weight on the outer half of the atoms is over 60% of that on all. A charge that is only such a carrier isn't counted, and a method that doesn't hold a charge has no value for its levels. A defect that is positive at mid-gap acts as a donor, and one that is negative as an acceptor, while a neutral one may still be a deep trap. There two charges are given where a level lies within 0.1 eV, and a neutral defect's spread carrier counts as given up. The screening length is 2π times the in-plane polarisability. One-electron levels are Kohn–Sham eigenvalues above that method's valence band, aligned by the far atoms with no charge correction. They're among the ten bands on either side of the last filled one, less those that spread over the cell. Without spin or spin–orbit coupling each holds two electrons. HSE06's solid reservoirs have r²SCAN+rVV10's cells, which are scaled to its own minimum unless they hold layers, chains or molecules. In a limit that is rich in one of the host's elements, the monolayer sets the other's, and no further compound is considered. A method in which the monolayer is unstable against its elements has no such limits. Heights count from the bent sheet, and nearest atoms are in Å from the defect's middle, with z along the normal. Moments are Hirshfeld's. A small v is a vacancy.", "notes": ["In HSE06 and r²SCAN+rVV10 neutral Zr_Se is metastable, since the same atoms are lower as another defect, which is described at the end. No barrier between them was calculated, and no other neutral value is of that form.", "Zr_Se(+2) has another spin within 0.05 eV in HSE06, so its spin is undecided.", "Zr_Se(0) has a spin that may depend on the cell and its k-point, since carriers spread over the cell.", "The charge +3 wasn't tried, and may be stable too."], "host_values": {"lattice_constants_Å": {"HSE06": [3.792], "r²SCAN+rVV10": [3.793], "rev-vdW-DF2": [3.777]}, "bonds_in_HSE06_Å": {"Zr–Se": [2.69]}, "band_gap_eV": {"HSE06": 1.21, "screened hybrid": 1.82, "r²SCAN+rVV10": 0.84, "rev-vdW-DF2": 0.46, "r²SCAN+rVV10 with spin–orbit coupling": 0.69, "G₀W₀ from r²SCAN, on HSE06's structure": 1.74}, "valence_band_from_the_vacuum_eV": {"HSE06": -6.18, "screened hybrid": -6.5, "r²SCAN+rVV10": -5.99, "rev-vdW-DF2": -5.76, "r²SCAN+rVV10 with spin–orbit coupling": -5.83}, "static_screening_length_in_r²SCAN+rVV10_Å": 169.1, "carriers_trapped_by_the_perfect_sheet": {"about": "In the same cells and methods, the sheet with no defect was searched for a pair of holes or of electrons that traps itself, from joined atoms and broken bonds, and in HSE06 for a single carrier, from a few distortions. A positive depth means that they are lower trapped than in the band, and a negative one that the state is metastable. No barrier to trapping was calculated, and none of this was checked against a measurement.", "states": [{"carriers": "two holes", "structure_in_HSE06": "Of the host's atoms, these have drawn together: Se–Se from 3.79 to 2.39 Å. Of the host's atoms, these have drawn apart: Se–Zr from 2.69 to 3.69 Å (×2). The sheet bends by 0.3 Å across the cell.", "transition": "(+2/0)", "above_the_valence_band_eV": {"HSE06": -0.48, "screened hybrid": -0.25, "r²SCAN+rVV10": -0.73}}]}, "formation_energy_eV_per_formula_unit": {"HSE06": -4.71, "r²SCAN+rVV10": -4.49, "rev-vdW-DF2": -3.9}}, "formation_energy_when_neutral_eV": {"caution": "Some of these results are doubtful; see the notes after them.", "from hcp Zr and solid Se (P3_121)": {"HSE06": 4.09, "r²SCAN+rVV10": 4.03, "rev-vdW-DF2": 3.25}, "Zr-rich": {"HSE06": 1.74, "r²SCAN+rVV10": 1.79, "rev-vdW-DF2": 1.3}, "Se-rich": {"HSE06": 8.79, "r²SCAN+rVV10": 8.51, "rev-vdW-DF2": 7.14}, "notes_on_the_results": {"caution": ["A carrier spreads over the cell, so this value depends on the cell's size. In r²SCAN+rVV10 it moves by +0.33 eV from Γ to the zone's boundary. At the charge 0 the same atoms were 0.9 eV lower as another defect, in HSE06, which isn't counted."]}}, "charge_with_the_Fermi_level_at_mid_gap": {"HSE06": "+2", "screened hybrid": "+2", "r²SCAN+rVV10": "+2 or +1", "rev-vdW-DF2": "+1"}, "charges_stable_within_the_gap": {"HSE06": [2, 1, 0], "screened hybrid": [2, 1, 0, -1]}, "charge_transition_levels": [{"transition": "(+2/+1)", "caution": "Some of these results are doubtful; see the notes after them.", "from_the_vacuum_eV": {"HSE06": -5.46, "screened hybrid": -5.48, "r²SCAN+rVV10": -5.52, "rev-vdW-DF2": -5.71, "r²SCAN+rVV10 with spin–orbit coupling": -5.52}, "above_the_valence_band_eV": {"HSE06": 0.72, "screened hybrid": 1.02, "r²SCAN+rVV10": 0.47, "rev-vdW-DF2": 0.06, "r²SCAN+rVV10 with spin–orbit coupling": 0.32}, "below_the_conduction_band_eV": {"HSE06": 0.49, "screened hybrid": 0.81, "r²SCAN+rVV10": 0.37, "rev-vdW-DF2": 0.4, "r²SCAN+rVV10 with spin–orbit coupling": 0.37}, "notes_on_the_results": {"caution": ["In r²SCAN+rVV10, rev-vdW-DF2 and r²SCAN+rVV10 with spin–orbit coupling a carrier spreads over the cell, unlike in HSE06. At the charge +1 the same atoms were 0.4 eV lower as another defect, in r²SCAN+rVV10's rough search, which isn't counted."]}}, {"transition": "(+1/0)", "caution": "Some of these results are doubtful; see the notes after them.", "from_the_vacuum_eV": {"HSE06": -5.13, "screened hybrid": -5.16, "r²SCAN+rVV10": -5.28, "rev-vdW-DF2": -5.43, "r²SCAN+rVV10 with spin–orbit coupling": -5.28}, "above_the_valence_band_eV": {"HSE06": 1.04, "screened hybrid": 1.33, "r²SCAN+rVV10": 0.71, "rev-vdW-DF2": 0.33, "r²SCAN+rVV10 with spin–orbit coupling": 0.56}, "below_the_conduction_band_eV": {"HSE06": 0.16, "screened hybrid": 0.49, "r²SCAN+rVV10": 0.13, "rev-vdW-DF2": 0.13, "r²SCAN+rVV10 with spin–orbit coupling": 0.13}, "notes_on_the_results": {"caution": ["A carrier spreads over the cell, so this is a shallow, band-like level whose depth is mostly set by the cell's size, above all in the screened hybrid. In r²SCAN+rVV10 it moves by +0.01 eV from Γ to the zone's boundary. At the charge +1 the same atoms were 0.4 eV lower as another defect, in r²SCAN+rVV10's rough search, which isn't counted. At the charge 0 the same atoms were 0.9 eV lower as another defect, in HSE06, which isn't counted."]}}, {"transition": "(0/-1)", "caution": "Some of these results are doubtful; see the notes after them.", "from_the_vacuum_eV": {"HSE06": -4.83, "screened hybrid": -4.93, "r²SCAN+rVV10": -4.9, "r²SCAN+rVV10 with spin–orbit coupling": -4.89}, "above_the_valence_band_eV": {"HSE06": 1.35, "screened hybrid": 1.57, "r²SCAN+rVV10": 1.09, "r²SCAN+rVV10 with spin–orbit coupling": 0.95}, "below_the_conduction_band_eV": {"HSE06": -0.14, "screened hybrid": 0.25, "r²SCAN+rVV10": -0.25, "r²SCAN+rVV10 with spin–orbit coupling": -0.26}, "notes_on_the_results": {"caution": ["A carrier spreads over the cell at one of the two charges, so this value depends on the cell's size. In r²SCAN+rVV10 it moves by +0.01 eV from Γ to the zone's boundary. At the charge -1 the carrier is lower when spread over the cell in HSE06 and r²SCAN+rVV10, where a higher state that holds it is counted. At the charge 0 the same atoms were 0.9 eV lower as another defect, in HSE06, which isn't counted."]}}, {"transition": "(-1/-2)", "caution": "Some of these results are doubtful; see the notes after them.", "from_the_vacuum_eV": {"HSE06": -4.64, "screened hybrid": -4.65, "r²SCAN+rVV10": -4.73, "r²SCAN+rVV10 with spin–orbit coupling": -4.72}, "above_the_valence_band_eV": {"HSE06": 1.54, "screened hybrid": 1.84, "r²SCAN+rVV10": 1.26, "r²SCAN+rVV10 with spin–orbit coupling": 1.11}, "below_the_conduction_band_eV": {"HSE06": -0.33, "screened hybrid": -0.02, "r²SCAN+rVV10": -0.42, "r²SCAN+rVV10 with spin–orbit coupling": -0.42}, "notes_on_the_results": {"caution": ["At the charge -1 the carrier is lower when spread over the cell in HSE06 and r²SCAN+rVV10, where a higher state that holds it is counted. At the charge -2 the carrier is lower when spread over the cell in r²SCAN+rVV10, where a higher state that holds it is counted."]}}], "agreement_of_the_methods": "HSE06, r²SCAN+rVV10 and rev-vdW-DF2 agree on the sign of the formation energy from the elements, and span 0.84 eV, or 21% of the largest. HSE06, screened hybrid, r²SCAN+rVV10 and rev-vdW-DF2 disagree on its charge at mid-gap, though a level lies close to there. From the vacuum, the 4 functionals' (+2/+1) levels span 0.25 eV, or 21% of HSE06's gap. From the vacuum, the 4 functionals' (+1/0) levels span 0.30 eV, or 25% of HSE06's gap. From the vacuum, the 3 functionals' (0/-1) levels span 0.10 eV, or 8% of HSE06's gap. From the vacuum, the 3 functionals' (-1/-2) levels span 0.09 eV, or 7% of HSE06's gap.", "states": [{"charge": 2, "method": "HSE06", "net_spin_μB": 2, "structure": "One Zr lies 1.21 Å along the normal and 0.57 Å sideways from a site of Zr, with 4 Se at 2.57 (×2) and 2.60 (×2) Å and 4 Zr at 3.01, 3.59, 3.64 and 4.07 Å. From it, that site's other neighbours are 1 Se at 4.18 Å. One Zr lies 1.20 Å from the sheet's middle plane, with 4 Se at 2.56, 2.67, 2.81 and 2.87 Å and 3 Zr at 3.01, 3.27 and 3.31 Å. A site of Se is empty, and around it Zr–Zr is 4.08 Å, against 3.79 Å in the perfect sheet. Those two sites are 2.69 Å apart. The sheet bends by 0.5 Å across the cell.", "largest_moments_μB": ["Zr 0.63", "Zr 0.31", "Zr 0.19", "Zr 0.17", "Zr 0.07", "Zr 0.06", "Se 0.05"], "Bader_charges_e": ["Zr +1.70", "Zr +1.26"], "one_electron_levels_in_the_gap_eV": {"HSE06": ["0.28: up, filled, 70% on Zr, 30% on Se", "0.35: up, filled, 63% on Zr, 37% on Se", "0.76: up, filled, 64% on Zr, 36% on Se", "0.45: down, filled, 77% on Zr, 23% on Se"], "r²SCAN+rVV10 with spin–orbit coupling": ["0.08: filled", "0.13: filled", "0.26: filled", "0.52: filled"]}, "charge_correction_eV": 1.78, "nearest_atoms": ["Zr 0.50 0.99 -1.56", "Zr 0.28 -0.75 0.89", "Se 0.40 2.06 0.82", "Se 2.76 -0.71 1.53", "Se -1.76 1.83 -2.43", "Se 2.92 1.69 -2.10", "Se 0.62 -1.61 -1.61", "Se 0.35 -3.58 1.32", "Zr -1.50 -3.04 -0.63", "Zr 2.61 -2.88 -0.07", "Zr -3.46 0.54 -0.76", "Zr -1.47 3.77 -0.43", "Se -3.17 2.40 1.10", "Zr 2.56 3.69 -0.25", "Se -3.21 -3.77 1.18", "Se -4.96 -0.64 1.08", "Se 0.61 4.75 -1.80", "Zr 4.45 0.40 -0.22"], "next_states_found": [{"higher_by_eV": {"HSE06": 0.01}, "net_spin_μB": 0, "structure": "One Zr lies 1.24 Å along the normal and 0.55 Å sideways from a site of Zr, with 4 Se at 2.56 (×2), 2.59 and 2.61 Å and 4 Zr at 3.03, 3.61, 3.65 and 4.13 Å. From it, that site's other neighbours are 1 Se at 4.18 Å. One Zr lies 1.23 Å from the sheet's middle plane, with 4 Se at 2.54, 2.72, 2.77 and 2.85 Å and 3 Zr at 3.03 and 3.29 (×2) Å. A site of Se is empty, and around it Zr–Zr is 4.09 Å, against 3.79 Å in the perfect sheet. Those two sites are 2.68 Å apart. The sheet bends by 0.5 Å across the cell. Its moments are opposed (a broken-symmetry state), so this isn't a true gap between multiplets."}, {"higher_by_eV": {"HSE06": 0.19}, "net_spin_μB": 2, "structure": "One Zr lies 1.53 Å from the sheet's middle plane, with 3 Se at 2.58, 2.60 and 2.75 Å and 3 Zr at 3.04, 3.09 and 3.29 Å. A site of Se is empty, and around it Zr–Zr is 4.11 (×2) and 4.65 Å, against 3.79 Å in the perfect sheet. The sheet bends by 0.3 Å across the cell."}]}, {"charge": 1, "method": "HSE06", "net_spin_μB": 1, "structure": "One Zr lies 1.22 Å along the normal and 0.53 Å sideways from a site of Zr, with 4 Se at 2.57 (×2) and 2.60 (×2) Å and 4 Zr at 3.03, 3.60, 3.65 and 4.05 Å. From it, that site's other neighbours are 1 Se at 4.15 Å. One Zr lies 1.20 Å from the sheet's middle plane, with 4 Se at 2.57, 2.70, 2.80 and 2.85 Å and 3 Zr at 3.03, 3.22 and 3.24 Å. A site of Se is empty, and around it Zr–Zr is 4.04 Å, against 3.79 Å in the perfect sheet. Those two sites are 2.68 Å apart. The sheet bends by 0.4 Å across the cell.", "largest_moments_μB": ["Zr 0.30", "Zr 0.18", "Zr 0.11", "Zr 0.06", "Zr 0.05", "Zr 0.05"], "Bader_charges_e": ["Zr +1.69", "Zr +1.22"], "one_electron_levels_in_the_gap_eV": {"HSE06": ["0.37: up, filled, 74% on Zr, 26% on Se", "0.53: up, filled, 68% on Zr, 32% on Se", "0.83: up, filled, 66% on Zr, 34% on Se", "0.50: down, filled, 77% on Zr, 23% on Se", "0.80: down, filled, 69% on Zr, 31% on Se"], "r²SCAN+rVV10 with spin–orbit coupling": ["0.14: filled", "0.19: filled", "0.32: filled", "0.42: filled"]}, "charge_correction_eV": 0.49, "nearest_atoms": ["Zr 0.49 0.98 -1.51", "Zr 0.28 -0.79 0.93", "Se 0.40 2.06 0.86", "Se -1.75 1.86 -2.39", "Se 2.77 -0.67 1.53", "Se 2.90 1.70 -2.07", "Se 0.64 -1.61 -1.62", "Se 0.36 -3.57 1.30", "Zr -1.49 -2.97 -0.64", "Zr 2.60 -2.83 -0.06", "Zr -3.45 0.56 -0.73", "Zr -1.46 3.78 -0.39", "Se -3.18 2.43 1.13", "Se -3.21 -3.73 1.19", "Zr 2.57 3.69 -0.21", "Se -4.97 -0.61 1.10", "Se 0.60 4.78 -1.76", "Zr 4.44 0.38 -0.21"], "next_states_found": [{"higher_by_eV": {"HSE06": 0.04}, "net_spin_μB": 1, "structure": "One Zr lies 1.52 Å from the sheet's middle plane, with 3 Se at 2.59 (×2) and 2.76 Å and 4 Zr at 3.04 (×2), 3.25 and 4.17 Å. A site of Se is empty, and around it Zr–Zr is 4.10 (×2) and 4.62 Å, against 3.79 Å in the perfect sheet. The sheet bends by 0.3 Å across the cell."}, {"higher_by_eV": {"HSE06": 0.08}, "net_spin_μB": 3, "structure": "One Zr lies 1.20 Å along the normal and 0.56 Å sideways from a site of Zr, with 4 Se at 2.57 (×2) and 2.61 (×2) Å and 4 Zr at 3.00, 3.59, 3.64 and 4.07 Å. From it, that site's other neighbours are 1 Se at 4.18 Å. One Zr lies 1.19 Å from the sheet's middle plane, with 4 Se at 2.56, 2.67, 2.81 and 2.87 Å and 3 Zr at 3.00, 3.26 and 3.30 Å. A site of Se is empty, and around it Zr–Zr is 4.08 Å, against 3.79 Å in the perfect sheet. Those two sites are 2.69 Å apart. The sheet bends by 0.5 Å across the cell."}]}, {"charge": 0, "method": "HSE06", "net_spin_μB": 2, "structure": "One Zr lies 1.22 Å along the normal and 0.53 Å sideways from a site of Zr, with 4 Se at 2.56 (×2) and 2.60 (×2) Å and 4 Zr at 3.02, 3.60, 3.65 and 4.05 Å. From it, that site's other neighbours are 1 Se at 4.14 Å. One Zr lies 1.19 Å from the sheet's middle plane, with 4 Se at 2.57, 2.70, 2.80 and 2.86 Å and 3 Zr at 3.02, 3.21 and 3.24 Å. A site of Se is empty, and around it Zr–Zr is 4.03 Å, against 3.79 Å in the perfect sheet. Those two sites are 2.68 Å apart. The sheet bends by 0.4 Å across the cell.", "largest_moments_μB": ["Zr 0.31", "Zr 0.21", "Zr 0.11", "Zr 0.06", "Zr 0.06", "Zr 0.06", "Zr 0.05"], "Bader_charges_e": ["Zr +1.69", "Zr +1.21"], "electrons_spread_over_the_cell": 1, "one_electron_levels_in_the_gap_eV": {"HSE06": ["0.34: up, filled, 75% on Zr, 25% on Se", "0.50: up, filled, 68% on Zr, 32% on Se", "0.80: up, filled, 66% on Zr, 34% on Se", "0.46: down, filled, 77% on Zr, 23% on Se", "0.78: down, filled, 68% on Zr, 31% on Se"], "r²SCAN+rVV10 with spin–orbit coupling": ["0.12: filled", "0.18: filled", "0.29: filled", "0.43: filled"]}, "nearest_atoms": ["Zr 0.49 0.98 -1.51", "Zr 0.28 -0.79 0.92", "Se 0.40 2.06 0.86", "Se -1.75 1.84 -2.39", "Se 2.77 -0.66 1.53", "Se 2.90 1.69 -2.07", "Se 0.64 -1.61 -1.62", "Se 0.36 -3.57 1.30", "Zr -1.50 -2.97 -0.63", "Zr 2.60 -2.82 -0.05", "Zr -3.45 0.55 -0.70", "Zr -1.46 3.79 -0.39", "Se -3.18 2.44 1.14", "Se -3.21 -3.74 1.20", "Zr 2.57 3.70 -0.22", "Se -4.98 -0.61 1.12", "Se 0.60 4.77 -1.77", "Zr 4.45 0.38 -0.21"], "next_states_found": [{"higher_by_eV": {"HSE06": 0.01}, "net_spin_μB": 2, "structure": "One Zr lies 1.51 Å from the sheet's middle plane, with 3 Se at 2.59 (×2) and 2.75 Å and 4 Zr at 3.03 (×2), 3.25 and 4.15 Å. A site of Se is empty, and around it Zr–Zr is 4.09 (×2) and 4.63 Å, against 3.79 Å in the perfect sheet. The sheet bends by 0.3 Å across the cell."}, {"higher_by_eV": {"HSE06": 0.14}, "net_spin_μB": 0, "structure": "One Zr lies 0.51 Å outwards and 1.35 Å sideways from a site of Se, with 2 Se at 2.61 Å and 3 Zr at 2.96 (×2) and 3.61 Å. From it, that site's other neighbours are 1 Zr at 4.23 Å. The sheet bends by 0.4 Å across the cell. Its moments are opposed (a broken-symmetry state), so this isn't a true gap between multiplets."}]}, {"charge": -1, "method": "HSE06", "net_spin_μB": 1, "structure": "One Zr lies 0.53 Å beyond the sheet's outer plane of atoms, with 2 Se at 2.59 Å and 3 Zr at 2.97 (×2) and 3.53 Å. A site of Se is empty, and around it Zr–Zr is 3.54 and 3.88 (×2) Å, against 3.79 Å in the perfect sheet. The sheet bends by 0.3 Å across the cell.", "largest_moments_μB": ["Zr 0.23", "Zr 0.09", "Zr 0.08", "Zr 0.08", "Zr 0.08", "Zr 0.08", "Zr 0.08"], "Bader_charges_e": ["Zr +0.74"], "one_electron_levels_in_the_gap_eV": {"HSE06": ["0.01: up, filled, 67% on Zr, 33% on Se", "0.52 (×2): up, filled, 72% on Zr, 28% on Se", "0.82: up, filled, 65% on Zr, 35% on Se", "0.11: down, filled, 72% on Zr, 28% on Se", "0.64: down, filled, 77% on Zr, 23% on Se", "0.69: down, filled, 67% on Zr, 33% on Se"], "r²SCAN+rVV10 with spin–orbit coupling": ["0.28: filled", "0.32: filled", "0.38: filled", "0.47: filled", "0.59: filled"]}, "charge_correction_eV": 0.31, "nearest_atoms": ["Zr -0.61 -0.36 1.80", "Se -1.18 -2.84 1.37", "Se -3.05 0.40 1.37", "Zr 0.48 -1.76 -0.58", "Zr -1.29 1.30 -0.57", "Zr 2.58 1.49 -0.37", "Zr -3.09 -1.78 -0.28", "Se 2.34 -2.75 1.29", "Se -1.22 3.40 1.29", "Se 2.44 3.49 1.38", "Se 4.24 0.37 1.37", "Se -1.43 -0.82 -2.20", "Se 0.67 2.59 -1.88", "Se 2.57 -0.71 -1.88"]}, {"charge": -2, "method": "HSE06", "net_spin_μB": 0, "structure": "One Zr lies 0.54 Å beyond the sheet's outer plane of atoms, with 2 Se at 2.59 Å and 3 Zr at 2.94 (×2) and 3.49 Å. A site of Se is empty, and around it Zr–Zr is 3.50 and 3.79 (×2) Å, against 3.79 Å in the perfect sheet. The sheet bends by 0.3 Å across the cell.", "Bader_charges_e": ["Zr +0.68"], "one_electron_levels_in_the_gap_eV": {"HSE06": ["0.09: filled, 73% on Zr, 27% on Se", "0.55: filled, 68% on Zr, 32% on Se", "0.62: filled, 78% on Zr, 22% on Se", "0.90: filled, 66% on Zr, 34% on Se"], "r²SCAN+rVV10 with spin–orbit coupling": ["0.34 (×4): filled", "0.61 (×2): filled"]}, "charge_correction_eV": 1.46, "nearest_atoms": ["Zr -0.62 -0.36 1.83", "Se -1.15 -2.85 1.39", "Se -3.05 0.43 1.39", "Zr 2.51 1.45 -0.32", "Zr -1.27 1.28 -0.52", "Zr 0.48 -1.74 -0.52", "Zr -3.07 -1.77 -0.21", "Se -1.21 3.41 1.32", "Se 2.35 -2.75 1.32", "Se 2.45 3.50 1.40", "Se 4.25 0.37 1.40", "Se -1.43 -0.83 -2.15", "Se 0.67 2.61 -1.87", "Se 2.60 -0.72 -1.87"]}], "lowest_neutral_shapes_of_the_search": [{"method": "r²SCAN+rVV10, roughly, in the small cell", "above_the_lowest_eV": 0.0, "net_spin_μB": 2, "structure": "One Zr lies 1.54 Å from the sheet's middle plane, in a hollow, with 3 Se at 2.60 (×2) and 2.77 Å and 4 Zr at 3.03 (×2), 3.25 and 4.08 Å. A site of Se is empty, and around it Zr–Zr is 4.05, 4.09 and 4.63 Å, against 3.79 Å in the perfect sheet."}, {"method": "r²SCAN+rVV10, roughly, in the small cell", "above_the_lowest_eV": 0.12, "net_spin_μB": 2, "structure": "One Zr lies 0.55 Å outwards and 1.35 Å sideways from a site of Se, with 2 Se at 2.67 Å and 3 Zr at 2.92 (×2) and 3.59 Å. From it, that site's other neighbours are 1 Zr at 4.21 Å."}, {"method": "r²SCAN+rVV10, roughly, in the small cell", "above_the_lowest_eV": 0.16, "net_spin_μB": 2, "structure": "One Zr lies 1.06 Å along the normal and 0.54 Å sideways from a site of Zr, with 4 Se at 2.55 (×2), 2.61 and 2.63 Å and 5 Zr at 2.99, 3.54, 3.62, 3.98 and 4.11 Å. From it, that site's other neighbours are 1 Se at 4.08 Å. One Zr lies 1.29 Å from the sheet's middle plane, with 4 Se at 2.56, 2.74, 2.86 and 2.95 Å and 3 Zr at 2.99, 3.20 and 3.24 Å. A site of Se is empty, and around it Zr–Zr is 4.06 Å, against 3.79 Å in the perfect sheet. Those two sites are 2.69 Å apart. The sheet bends by 0.2 Å across the cell."}, {"method": "r²SCAN+rVV10, roughly, in the small cell", "above_the_lowest_eV": 0.29, "net_spin_μB": 0, "structure": "One Se lies 0.19 Å beyond the sheet's outer plane of atoms, with 4 Zr at 2.63, 2.74, 2.87 and 2.95 Å. One Zr lies 0.50 Å outwards and 1.24 Å sideways from a site of Se, with 3 Se at 2.63 and 2.68 (×2) Å and 4 Zr at 2.96, 2.99, 3.74 and 3.83 Å. A site of Se is empty, and around it Zr–Zr is 4.02, 4.27 and 4.36 Å, against 3.79 Å in the perfect sheet. Those two sites are 3.80 Å apart, in one plane of atoms. The sheet bends by 0.2 Å across the cell."}], "the_same_neutral_atoms_as_another_defect": {"lower_by_eV": {"HSE06": 0.94, "r²SCAN+rVV10": 0.74}, "method": "HSE06", "net_spin_μB": 0, "structure": "One Zr lies 0.96 Å beyond the sheet's outer plane of atoms, in line with a site of Se on the sheet's far side along the normal, with 3 Se at 2.53 Å and 3 Zr at 3.12 and 3.20 (×2) Å. A site of Se is empty, and around it Zr–Zr is 4.38 and 4.44 (×2) Å, against 3.79 Å in the perfect sheet. Of the host's atoms, these have drawn together: Zr–Zr from 3.79 to 3.42 Å (×2). The sheet bends by 0.2 Å across the cell."}, "run_times": ["r²SCAN+rVV10 single point in our DFT code (36 atoms): 15 s on 4 vCPUs (AMD EPYC).", "r²SCAN+rVV10 rough relaxations of the search, up to eight in turn, in our DFT code, 20 runs (36 atoms): 108 to 1,405 s each on 4 vCPUs (AMD EPYC, Intel Xeon).", "relaxations with a learned potential, and not DFT (36 atoms): 3 s on one shared H100.", "relaxations with the learned potential PET-MAD, and not DFT (36 atoms): 75 s on 16 vCPUs (AMD EPYC).", "r²SCAN+rVV10 single point in our DFT code, 7 runs (108 atoms): 42 to 375 s each on 16 vCPUs (AMD EPYC).", "r²SCAN+rVV10 relaxation in our DFT code, 23 runs (108 atoms): 135 to 1,122 s each on 16 vCPUs (AMD EPYC, Intel Xeon).", "HSE06 single point in our DFT code (108 atoms): 16 s on one H200.", "HSE06 relaxation in our DFT code, 19 runs (108 atoms): 13 to 43 s each on one H200.", "HSE06 relaxation in our DFT code, 2 runs (108 atoms): 19 to 21 s each on one H100.", "HSE06 relaxation in our DFT code (108 atoms): 407 s on 16 vCPUs (Intel Xeon).", "r²SCAN+rVV10 search for a lower electronic state in our DFT code, 10 runs (108 atoms): 340 to 3,039 s each on 16 vCPUs (AMD EPYC, AMD EPYC 9755, Intel Xeon, Intel Xeon 6975P-C).", "HSE06 search for a lower electronic state in our DFT code, 5 runs (108 atoms): 43 to 55 s each on one H200.", "screened hybrid single point in our DFT code (108 atoms): 32 s on one H200.", "screened hybrid single point with a search for a lower electronic state in our DFT code, 4 runs (108 atoms): 136 to 168 s each on one H200.", "rev-vdW-DF2 single point in our DFT code (108 atoms): 57 s on 16 vCPUs (AMD EPYC).", "rev-vdW-DF2 relaxation with a search for a lower electronic state in our DFT code, 5 runs (108 atoms): 152 to 558 s each on 16 vCPUs (AMD EPYC, Intel Xeon).", "r²SCAN+rVV10 spin–orbit single point in our DFT code (108 atoms): 15 s on one H200.", "r²SCAN+rVV10 spin–orbit single point with a search for a lower electronic state in our DFT code, 4 runs (108 atoms): 54 to 116 s each on one H200.", "HSE06 search for a lower electronic state in our DFT code (108 atoms): 3,137 s on 16 vCPUs (Intel Xeon).", "HSE06 search for a lower electronic state in our DFT code, in which at least one calculation stopped for want of memory, 2 runs (108 atoms): 2,138 to 3,592 s each on 16 vCPUs (Intel Xeon).", "HSE06 search for a lower electronic state in our DFT code, 2 runs (108 atoms): 1,094 to 4,774 s each on 60 vCPUs (AMD EPYC, Intel Xeon).", "screened hybrid single point with a search for a lower electronic state in our DFT code (108 atoms): 2,048 s on 32 vCPUs (AMD EPYC).", "r²SCAN+rVV10 spin–orbit single point with a search for a lower electronic state in our DFT code (108 atoms): 1,130 s on 32 vCPUs (Intel Xeon)."]}